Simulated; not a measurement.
{"formula": "Ca2Rh2ZnSn3", "space_group": "Cm", "property": "plasma frequency and Fermi velocity", "method": {"name": "r²SCAN", "program": "The DFT code and BoltzTraP2 26.3.1", "known_error": "In our tests on 28 metals, its plasma frequencies missed the measured ones by 13% in the median and were mostly too high, most of all in the magnets Fe and FeSn, at 1.7 and 2.6 times the measured."}, "notes": ["BoltzTraP2 interpolated the bands from 2341 irreducible k-points. The sums over the Fermi surface are at 300 K, without spin–orbit coupling. The plasma frequency is Drude's, unscreened. All electrons are taken to have one mean free path λ, which isn't calculated. Correlations that make electrons heavier are left out."], "structure": {"cell": {"a": 10.615, "b": 4.348, "c": 7.419, "beta": 90.29}, "sites": [["Ca", "2a", 0, 0, 0], ["Ca", "2a", 0.1317, 0, 0.4781], ["Rh", "2a", 0.2738, 0, 0.9919], ["Rh", "2a", 0.851, 0, 0.4953], ["Zn", "2a", 0.7232, 0, 0.1881], ["Sn", "2a", 0.4141, 0, 0.2899], ["Sn", "2a", 0.4175, 0, 0.6937], ["Sn", "2a", 0.708, 0, 0.8]], "relaxed_in": "r²SCAN", "starting_structure": "a calculated one from the Open Quantum Materials Database"}, "values": {"plasma_frequency_eV": 4.09, "rms_fermi_velocity_1e5_m_per_s": 5.69, "resistivity_times_mean_free_path_1e-16_ohm_m2": 17.3, "lowest_plasma_frequency_eV": 3.47, "highest_plasma_frequency_eV": 4.86, "resistivity_times_mean_free_path_along_best_axis_1e-16_ohm_m2": 12.2, "resistivity_times_mean_free_path_along_worst_axis_1e-16_ohm_m2": 22.9}, "ground_state": {"method": "r²SCAN", "program": "dft", "energy_above_hull_meV_per_atom": 24, "magnetic_order": "none"}, "notes_on_the_results": {"notes": ["The plasma frequency is 4.86 eV along b, 3.80 along c and 3.47 along a, with a root mean square of 4.09. On their own k-mesh, these sums have 0.42 states per eV and atom at the Fermi level.", "The resistivity times λ is 12.2 × 10⁻¹⁶ Ω m² along b, 21.0 at 12° from c and 22.9 at 12° from the normal to the bc plane, with a harmonic mean of 17.3."]}, "run_times": {"this_property": ["r²SCAN single point with band energies, 8 runs (8 atoms, 288 k-points): from 16 s (bands at 134 k-points) to 32 s (bands at 1,171 k-points) on 16 vCPUs (AMD EPYC), summing to 3.2 min.", "BoltzTraP2, band interpolation and Boltzmann transport, 4 runs (8 atoms, 5 bands): from 5 s (134 irreducible k-points) to 23 s (2,341 irreducible k-points) on 4 vCPUs (AMD EPYC), summing to 39 s.", "Together these used 53 vCPU-minutes."]}}